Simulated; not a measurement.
{"formula": "Pr3Tl", "space_group": "Pm-3m", "property": "Bader charges", "method": {"name": "r²SCAN, with Bader's analysis of the density", "program": "our DFT code", "known_error": "In our tests on ten compounds of lanthanides with 4f in the core, our DFT code's charge on the lanthanide was 0.03 to 0.08 e higher than VASP's, and no other element's differed by more."}, "notes": ["A Bader charge is not an oxidation state: in a salt it's usually smaller, and in an alloy it also counts how the atoms share the space.", "Our own script averages the atoms' charges, and gives any maximum of the density on a bond between two like atoms of a non-metal or metalloid to those atoms.", "Electrons between the atoms, as in an electride, count as an atom's unless the density has a maximum there.", "The values leave out spin–orbit coupling.", "The remaining notes are on the crystal's structure and ground state.", "Pr is calculated as trivalent, with its 4f electrons held in the core, so their moment and levels are left out. Its PAW file is pslibrary's, regenerated with an added f projector that was set by agreement with VASP.", "The ground state's values with spin–orbit coupling are our DFT code's without it, plus the changes that VASP finds in r²SCAN, since our DFT code can't add it with our PAW files that hold 4f electrons in the core."], "caution": "The crystal's structure or ground state is in some doubt; see the notes after the results.", "values": {"mean_charges_e": {"Pr": 0.62, "Tl": -1.85}, "mean_basin_volumes_Å3": {"Pr": 28.6, "Tl": 41.4}}, "structure": {"cell": {"a": 5.028}, "sites": [["Pr", "3c", 0, 0.5, 0.5], ["Tl", "1a", 0, 0, 0]], "relaxed_in": "r²SCAN", "starting_structure": "a measured one from the Crystallography Open Database"}, "ground_state": {"method": "r²SCAN", "program": "our DFT code", "energy_above_hull_meV_per_atom": 7, "magnetic_order_without_4f_moments": "ferromagnetic", "kind_of_order_is_decided_in_this_method": false}, "notes_on_the_results": {"notes": ["The remaining notes are on the crystal's structure and ground state.", "Its volume ends 6% larger than in the measured structure from which it began, which is beyond the usual error.", "Only estimates put some other structures of this formula higher, so one may still be lower. They rest partly on a stored DFT result in VASP's r²SCAN, shifted by a fit to the scale of our DFT code's r²SCAN, and partly on a structure that a learned potential relaxed, and DFT didn't.", "The magnetic order is undecided, since the lowest states are too close to rank with confidence. DFT often gives a metal weak moments, outside its 4f shells, that the real one lacks, so this one's may not be real."]}, "run_times": {"this_property": ["Our DFT code, r²SCAN single point with Bader charges (4 atoms, 2,048 k-points, spin-polarised): 47 s on 4 vCPUs (AMD EPYC)."]}}